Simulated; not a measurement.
{"material": "amorphous SiO₂/largely crystalline HfO₂ with an oxide layer of Sc", "family": "dipole layers between amorphous silica and largely crystalline hafnia", "design": {"dopant": "Sc", "codopant": null, "share": 50}, "added_cations_1e14_per_cm2": {"Sc": 7.26}, "method": "Learned potentials made this structure. NEP89 quenched the two films, and PET-MAD relaxed them, and then, with every mass set to 25 u, melted the middle of the stack at 5000 K, held it at 3200 K for 4.5 ps, cooled it to 1400 K in 9 ps and then to 100 K, and relaxed it. r²SCAN at 500 eV (PAW, Γ point, dipole correction) then relaxed it for up to 12 steps, towards 0.12 eV/Å. Atoms tagged 0 stayed where the potentials put them, and those tagged 2 moved as one body. The undoped stacks' and crystalline oxides' values were calculated beforehand in the DFT code, with the same PAW files. A threshold shift is the vacuum step of a blank, which is the same stack with a layer of HfO₂, less this stack's.", "check_against_measurements": "This method missed its check: for six elements, differences between mean shifts were 0.32 V off, where 0.25 was allowed and predicting no change gives 0.44. That supports a large change's direction, and not its size. The other quantities are unchecked. Measured with Sc alone, in other stacks: −0.05 V for a whole film of its oxide, with fixed charge taken out (Adachi et al., ECS Transactions 11(4), 157, 2007).", "limits": "There is no silicon channel, gate metal or fixed charge, and the layer was put at the interface by hand. The potentials have no explicit long-range electrostatics. PET-MAD's energies favour large dipoles more than r²SCAN's do, so it probably exaggerates differences between layers. The slab's free faces can set its gap. The melt's height is fixed by an assumed volume for each oxide, which the added thickness mostly repeats.", "note": "This is one small glass. Its step scatters from glass to glass by 0.6 to 1.2 V, depending on the layer, so only the mean of many is a prediction. A state's shares are as the DFT code divides it among the atoms, and another division would give other shares.", "zero_of_the_shifts": "The blank only adds HfO₂ to HfO₂, which should shift nothing, yet its vacuum step lies 0.26 ± 0.05 V from that of the stack with no layer, for an unknown cause. So the zero of these shifts is unsure by about that much, and those from the blank were mostly more negative than the measured ones. This layer's mean shift is negative from the blank and positive from the stack with no layer, so the calculation doesn't show which way it moves a threshold.", "threshold_shift_of_all_cells_V": {"mean": -0.062, "standard_error": 0.065, "cells": 127, "mean_from_the_stack_with_no_layer": 0.209}, "r2SCAN": {"vacuum_step_hafnia_less_silica_eV": -1.948, "slab_gap_eV": 4.256, "highest_filled_state_shares": {"O": 0.95, "Si": 0.01, "Hf": 0.01, "Sc": 0.03}, "lowest_empty_state_shares": {"O": 0.41, "Si": 0.0, "Hf": 0.57, "Sc": 0.02}, "threshold_shift_V": 0.534, "largest_force_left_eV_per_angstrom": 0.107, "dopants": {"Sc": {"effective_coordination_number": 4.64, "oxygen_bond_angstrom": 2.057, "share_of_its_oxygens_on_Si": 0.48, "share_of_its_oxygens_on_Hf": 0.56}}, "Si_O_Si_bridges": 40, "oxygens_on_one_Si": 16, "O_O_bonds": 0}, "structure_from_the_learned_potentials": {"cell_angstrom": [10.5, 10.5, 29.0], "elements": "O O O O O Si Si O Si Si Si O Si Si O O O Si O Si Si O O Si Si Si O O O O O Si O O O O O O O O Si O O O Si O O O O O O O O Si O O O Si Si O Si Si Si O Si O Si O O O O O Hf O O O Hf O Hf O O O O O O O Hf O O O Hf Hf O O O O Hf O O O O O O Hf Hf O Hf O Hf O O Hf O O Hf Hf O O Hf O Hf O Hf O Hf O Hf O O Hf O Hf O O Hf O O O O O O O Hf Hf Sc Sc O O Sc Sc O O Sc Sc O O O O Sc Sc O O O O", "tags": "10101100000011110010110100110001001100111010000101011100101101001011011021122222121211221221222121211111111222211122211221121112221212122121121111111111111111111111", "positions_angstrom": [[10.179, 6.476, 12.62], [6.463, 9.793, 5.417], [7.734, 5.144, 12.555], [7.145, 3.904, 5.798], [7.562, 9.533, 15.101], [9.473, 0.839, 9.24], [5.062, 9.721, 6.255], [4.737, 3.018, 6.341], [2.286, 0.317, 6.335], [1.471, 7.931, 7.604], [6.609, 5.971, 8.69], [3.157, 4.156, 8.071], [2.049, 3.835, 16.398], [9.379, 5.149, 12.13], [1.416, 8.294, 9.204], [6.321, 1.296, 13.342], [5.326, 6.929, 8.316], [5.747, 4.28, 6.533], [3.572, 7.862, 17.639], [3.699, 2.698, 7.531], [3.661, 6.213, 11.333], [4.387, 1.698, 11.412], [3.79, 0.089, 5.699], [4.768, 1.708, 12.974], [8.681, 3.822, 6.366], [6.807, 9.943, 8.684], [10.442, 10.307, 10.038], [4.242, 7.652, 10.896], [4.597, 8.189, 6.145], [6.177, 4.528, 8.084], [0.676, 4.201, 8.71], [3.49, 1.592, 10.056], [8.748, 3.639, 7.986], [8.982, 10.395, 5.478], [9.964, 3.85, 12.84], [6.865, 5.773, 10.217], [1.889, 9.407, 7.046], [8.011, 6.479, 7.969], [9.712, 2.288, 9.936], [7.843, 0.572, 9.288], [2.181, 4.205, 9.345], [4.516, 2.015, 8.75], [9.915, 9.016, 16.274], [9.978, 0.842, 7.694], [9.97, 1.032, 6.078], [5.452, 10.163, 7.794], [8.366, 7.775, 5.655], [2.401, 2.819, 10.181], [2.732, 6.909, 7.351], [2.704, 6.164, 12.655], [0.962, 0.732, 5.47], [1.486, 8.933, 11.754], [2.645, 0.18, 9.99], [3.621, 7.806, 15.91], [9.45, 2.54, 5.719], [2.49, 1.681, 7.208], [6.582, 7.464, 12.096], [7.912, 9.303, 5.996], [5.576, 8.54, 11.364], [6.276, 9.149, 10.015], [9.066, 6.73, 6.71], [6.542, 5.893, 11.774], [4.341, 6.862, 7.006], [4.889, 5.607, 6.101], [1.397, 9.56, 10.266], [9.337, 5.275, 6.028], [9.709, 3.782, 9.31], [5.235, 9.526, 12.546], [0.046, 7.358, 7.04], [2.752, 5.458, 10.218], [9.405, 4.855, 10.49], [7.828, 9.237, 7.63], [9.567, 9.406, 22.043], [1.7, 4.622, 17.792], [1.586, 9.444, 19.697], [0.18, 0.656, 21.764], [6.899, 7.655, 23.134], [5.747, 2.405, 23.573], [4.308, 2.404, 22.054], [2.939, 9.397, 23.516], [9.27, 9.425, 19.821], [0.495, 5.906, 23.579], [6.256, 3.807, 16.472], [5.748, 5.909, 23.573], [4.154, 0.614, 18.027], [4.427, 4.389, 18.037], [6.9, 4.156, 23.139], [2.938, 5.9, 23.527], [4.118, 9.182, 19.849], [0.181, 4.154, 21.767], [9.565, 2.406, 22.046], [2.602, 7.613, 19.5], [2.902, 0.654, 21.568], [5.428, 4.154, 21.757], [2.939, 2.396, 23.532], [1.562, 2.505, 19.434], [9.566, 5.906, 22.042], [6.851, 5.67, 18.966], [0.496, 2.403, 23.583], [1.238, 0.529, 17.77], [9.264, 2.326, 19.921], [0.386, 0.699, 14.597], [6.736, 9.611, 19.249], [6.702, 2.642, 14.903], [7.707, 7.556, 19.395], [1.08, 7.574, 18.044], [0.084, 9.36, 18.178], [5.429, 7.652, 21.748], [4.31, 5.902, 22.053], [2.905, 7.642, 21.568], [8.187, 2.409, 23.511], [5.05, 9.3, 18.052], [9.067, 7.406, 18.01], [1.438, 5.855, 19.916], [1.648, 7.651, 23.153], [1.646, 4.151, 23.159], [8.155, 4.156, 21.554], [4.616, 9.152, 15.898], [5.9, 5.758, 16.985], [8.155, 0.66, 21.554], [6.896, 0.656, 23.137], [9.18, 5.898, 19.992], [2.961, 4.287, 19.477], [8.187, 9.406, 23.504], [0.075, 5.88, 18.483], [9.442, 4.162, 18.066], [7.998, 0.678, 19.434], [2.903, 4.143, 21.575], [0.497, 9.403, 23.58], [4.312, 9.402, 22.045], [7.457, 6.118, 15.831], [1.648, 0.652, 23.155], [6.822, 2.373, 18.926], [0.183, 7.656, 21.759], [8.014, 4.062, 19.443], [5.748, 9.406, 23.567], [8.187, 5.909, 23.506], [5.926, 1.311, 16.093], [8.158, 7.653, 21.552], [4.544, 6.484, 15.704], [2.36, 7.989, 14.947], [5.426, 0.656, 21.752], [2.603, 0.756, 19.4], [5.063, 2.497, 17.7], [1.303, 7.58, 13.152], [0.051, 2.3, 18.132], [3.974, 6.023, 19.977], [4.865, 3.211, 13.699], [2.299, 1.193, 15.078], [8.116, 7.884, 16.162], [4.074, 2.462, 19.82], [2.038, 2.734, 13.828], [9.171, 0.21, 15.577], [5.716, 10.047, 14.401], [6.473, 7.796, 17.616], [9.118, 0.678, 17.744], [3.887, 0.744, 13.958], [3.195, 2.649, 16.487], [10.465, 2.673, 14.232], [3.161, 4.372, 13.687], [4.974, 5.345, 11.909], [2.303, 4.959, 15.302], [8.594, 2.171, 15.013], [0.679, 2.945, 16.193]]}, "structure_after_r2SCAN": {"cell_angstrom": [10.5, 10.5, 29.0], "elements": "O O O O O Si Si O Si Si Si O Si Si O O O Si O Si Si O O Si Si Si O O O O O Si O O O O O O O O Si O O O Si O O O O O O O O Si O O O Si Si O Si Si Si O Si O Si O O O O O Hf O O O Hf O Hf O O O O O O O Hf O O O Hf Hf O O O O Hf O O O O O O Hf Hf O Hf O Hf O O Hf O O Hf Hf O O Hf O Hf O Hf O Hf O Hf O O Hf O Hf O O Hf O O O O O O O Hf Hf Sc Sc O O Sc Sc O O Sc Sc O O O O Sc Sc O O O O", "tags": "10101100000011110010110100110001001100111010000101011100101101001011011021122222121211221221222121211111111222211122211221121112221212122121121111111111111111111111", "positions_angstrom": [[9.946, 6.593, 12.515], [6.463, 9.793, 5.417], [7.627, 5.078, 12.504], [7.145, 3.904, 5.798], [7.421, 9.353, 14.789], [9.45, 0.851, 9.23], [5.062, 9.721, 6.255], [4.737, 3.018, 6.341], [2.286, 0.317, 6.335], [1.471, 7.931, 7.604], [6.609, 5.971, 8.69], [3.157, 4.156, 8.071], [1.867, 3.613, 16.023], [9.262, 5.204, 12.052], [1.386, 8.295, 9.195], [6.237, 1.288, 13.191], [5.326, 6.929, 8.316], [5.747, 4.28, 6.533], [3.481, 7.576, 17.292], [3.699, 2.698, 7.531], [3.571, 6.245, 11.264], [4.314, 1.698, 11.365], [3.79, 0.089, 5.699], [4.667, 1.694, 12.919], [8.681, 3.822, 6.366], [6.807, 9.943, 8.684], [10.396, 10.308, 10.031], [4.185, 7.651, 10.8], [4.597, 8.189, 6.145], [6.177, 4.528, 8.084], [0.676, 4.201, 8.71], [3.446, 1.591, 10.013], [8.748, 3.639, 7.986], [8.982, 10.395, 5.478], [9.988, 3.986, 12.766], [6.823, 5.832, 10.225], [1.889, 9.407, 7.046], [8.011, 6.479, 7.969], [9.705, 2.297, 9.937], [7.822, 0.592, 9.282], [2.167, 4.21, 9.319], [4.516, 2.015, 8.75], [9.782, 8.786, 15.814], [9.978, 0.842, 7.694], [9.97, 1.032, 6.078], [5.452, 10.163, 7.794], [8.366, 7.775, 5.655], [2.381, 2.838, 10.17], [2.732, 6.909, 7.351], [2.573, 6.186, 12.545], [0.962, 0.732, 5.47], [1.46, 8.966, 11.707], [2.588, 0.195, 9.919], [3.505, 7.61, 15.581], [9.45, 2.54, 5.719], [2.49, 1.681, 7.208], [6.427, 7.431, 12.144], [7.912, 9.303, 5.996], [5.519, 8.512, 11.282], [6.325, 9.074, 9.981], [9.066, 6.73, 6.71], [6.428, 5.867, 11.767], [4.341, 6.862, 7.006], [4.889, 5.607, 6.101], [1.361, 9.578, 10.223], [9.337, 5.275, 6.028], [9.703, 3.789, 9.296], [5.125, 9.58, 12.36], [0.046, 7.358, 7.04], [2.682, 5.496, 10.145], [9.325, 4.882, 10.426], [7.828, 9.237, 7.63], [9.328, 9.195, 21.614], [1.431, 4.334, 17.427], [1.374, 9.246, 19.246], [-0.059, 0.445, 21.334], [6.659, 7.444, 22.705], [5.508, 2.195, 23.144], [4.069, 2.193, 21.624], [2.7, 9.186, 23.086], [9.082, 9.186, 19.384], [0.256, 5.695, 23.15], [6.275, 3.635, 16.404], [5.509, 5.698, 23.144], [4.014, 0.399, 17.622], [4.203, 4.222, 17.625], [6.66, 3.945, 22.71], [2.699, 5.69, 23.098], [3.893, 8.997, 19.448], [-0.059, 3.943, 21.337], [9.325, 2.195, 21.616], [2.398, 7.395, 19.081], [2.663, 0.443, 21.139], [5.188, 3.943, 21.328], [2.7, 2.185, 23.103], [1.357, 2.235, 19.023], [9.327, 5.695, 21.613], [6.645, 5.498, 18.614], [0.256, 2.192, 23.154], [1.136, 0.294, 17.246], [9.076, 2.127, 19.491], [0.286, 0.463, 14.196], [6.562, 9.412, 18.86], [6.699, 2.604, 14.715], [7.559, 7.369, 18.969], [0.917, 7.348, 17.613], [-0.077, 9.143, 17.716], [5.19, 7.441, 21.318], [4.071, 5.691, 21.623], [2.666, 7.431, 21.138], [7.947, 2.199, 23.082], [4.9, 9.097, 17.696], [8.906, 7.193, 17.559], [1.224, 5.649, 19.496], [1.408, 7.44, 22.723], [1.406, 3.94, 22.73], [7.916, 3.945, 21.125], [4.513, 8.94, 15.591], [5.697, 5.596, 16.647], [7.916, 0.449, 21.125], [6.657, 0.446, 22.707], [8.984, 5.69, 19.558], [2.736, 4.081, 19.057], [7.947, 9.196, 23.074], [-0.128, 5.667, 18.057], [9.231, 3.946, 17.629], [7.836, 0.472, 19.015], [2.664, 3.933, 21.146], [0.257, 9.193, 23.151], [4.073, 9.191, 21.616], [7.225, 5.884, 15.43], [1.408, 0.441, 22.725], [6.616, 2.125, 18.643], [-0.056, 7.446, 21.329], [7.784, 3.85, 18.987], [5.508, 9.195, 23.137], [7.948, 5.699, 23.077], [5.902, 1.195, 15.842], [7.918, 7.443, 21.122], [4.379, 6.284, 15.259], [2.18, 7.934, 14.769], [5.186, 0.445, 21.322], [2.425, 0.517, 18.947], [4.891, 2.314, 17.383], [1.136, 7.586, 13.027], [-0.131, 2.105, 17.709], [3.752, 5.81, 19.561], [4.769, 3.192, 13.644], [2.109, 0.968, 14.884], [7.971, 7.641, 15.706], [3.865, 2.265, 19.393], [1.969, 2.575, 13.558], [9.052, 0.01, 15.151], [5.61, 10.007, 14.22], [6.328, 7.587, 17.224], [9.0, 0.455, 17.334], [3.819, 0.697, 13.887], [3.022, 2.458, 16.198], [10.407, 2.448, 13.778], [3.027, 4.28, 13.429], [4.853, 5.321, 11.838], [2.1, 4.814, 15.016], [8.552, 2.005, 14.663], [0.543, 2.671, 15.771]]}, "run_times": ["melt and quench of 2 cells with the learned potential PET-MAD, 64 runs (164 atoms): 3,988 to 5,623 s each on 4 vCPUs (AMD EPYC).", "r²SCAN relaxation, 127 runs (164 atoms): 100 to 1,087 s each on 16 vCPUs (AMD EPYC, Intel Xeon).", "HSE06 single point, 4 runs (164 atoms): 388 to 533 s each on 16 vCPUs (AMD EPYC)."]}